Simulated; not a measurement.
{"material": "K₀.₅Na₀.₅TaO₃/LaGa₀.₅Sc₀.₅O₃ on SrTiO₃(001)", "family": "junctions of perovskite oxides", "design": {"substrate": "SrTiO3", "face": "001", "first": "K0.5Na0.5TaO3", "second": "LaGa0.5Sc0.5O3"}, "junction": "K₀.₅Na₀.₅TaO₃/LaGa₀.₅Sc₀.₅O₃ on SrTiO₃(001)", "structure": "perovskite", "substrate": "SrTiO₃", "face": "(001)", "method": {"program": "dft", "version": "0.2.0 for most permittivities and relaxations of superlattices", "settings": "PAW at 520 eV. Each layer is relaxed in r²SCAN as a strained bulk crystal. Its band edges are those of a dielectric-dependent hybrid, which is PBE0 with its share of exact exchange set once to the inverse of the layer's electronic permittivity in r²SCAN. r²SCAN adds the shifts from a finer k-mesh and from spin–orbit coupling. The potentials at the atoms of an r²SCAN superlattice line up the two layers, whose middles are held while the interfaces relax, and the barriers are the mean of its two interfaces'."}, "check_against_measurements": {"summary": "The barrier for holes was compared with five measured junctions (Schafranek et al., 2011; Treske et al., 2015; Baniecki et al., 2017; Kim et al., 2019; Hoffmann et al., 2026), which are too few for a verdict. Two of the five are photoemission values that their authors think 0.3 and 0.4 eV too small, and two more junctions were left out since laboratories disagree. Its mean error was 0.58 eV in a value, more than the measured values' mean size of 0.34 eV, and 0.43 eV in a change between two junctions, which beats predicting no change (0.73 eV) only through one of the five. Two barriers calculated as 1.1 eV were measured as 0.16 and 0.30 eV, and one calculated as −0.54 eV as 0.15 eV. HSE06, which hadn't been chosen beforehand, did better on the same five, with 0.37 eV in a value and 0.16 eV in a change. The barrier for electrons did worse than predicting no change, with a mean error of 1.2 eV on six junctions, whose values were derived from valence offsets and gaps, or from tunnelling fits that their authors call underestimates (Kim et al., 2017 and 2019; Cho et al., 2021). Alloys and the gaps are unchecked.", "properties": {"barrier for holes": {"bar": "missed, with too few cases, an error in a change of 0.43 eV, against a bar of 0.35 and 0.73 for predicting no change, and an error in a value of 0.58 eV, against a bar of 0.17", "least_change_taken_as_resolved": "0.75 eV"}}, "failed": {"barrier for electrons": "an error in a change of 0.83 eV, against a bar of 0.13 and 0.27 for predicting no change"}}, "warnings": "An alloy is one small ordered cell, the interfaces are undoped, and the atoms don't vibrate. Whether a layer could be grown, or would relax its strain, separate or take another structure, is untested. Each bulk layer keeps a centre of inversion, so a ferroelectric is calculated unpolarised. The superlattice's free planes can polarise. In five junctions with a titanate, barring their moves in the plane changed the r²SCAN line-up by up to 0.05 eV. Relaxed in the DFT code's r²SCAN, eleven alloys' lattice constants lay from 0.1% below to 0.8% above the interpolated ones, so an alloy's strains can be out by that much. Two B cations in equal amounts are in rock-salt order, whose gap may be far from a random alloy's. The layers share an AO plane at one interface and a BO₂ plane at the other, and the barriers are the mean of the two. Those planes leave no charge even where the cations' valences differ, so any electron gas is left out.", "definitions": "The barrier for electrons is the second layer's conduction edge less the first's, and that for holes is the first's valence edge less the second's. Of the four methods, the last is the result, and the only one that the check against measurements speaks of. The substrate only sets the lattice in the plane. Strain is positive under tension, against a lattice that in an alloy is interpolated linearly between calculated ones.", "barriers_from_the_first_layer_into_the_second_eV": {"r²SCAN": {"electrons": 2.363, "holes": -0.287}, "HSE06": {"electrons": 2.788, "holes": -0.246}, "dielectric-dependent hybrid": {"electrons": 2.769, "holes": -0.21}, "that hybrid with spin–orbit coupling": {"electrons": 2.922, "holes": -0.22}}, "calculated_alignment": "staggered (type II)", "layers": [{"material": "K₀.₅Na₀.₅TaO₃", "is_an_ordered_model_of_an_alloy": true, "strains_along_the_cell_vectors_in_the_plane_percent": [-0.77, -0.77], "principal_strains_in_the_plane_percent": [-0.77, -0.77], "strain_along_the_growth_percent": 1.34, "mean_bonds_A": {"Ta–O": 1.974}, "mean_B_O_B_angles_degrees": {"in the plane": 168.3, "across the plane": 180.0}, "electronic_permittivity_r2scan": 4.78, "share_of_exact_exchange": 0.209, "orbitals_of_the_edges_r2scan": {"valence": {"O 2p": 0.999}, "conduction": {"O 2p": 0.012, "Ta 5d": 0.988}}, "gap_eV": {"r²SCAN": 2.805, "HSE06": 3.76, "dielectric-dependent hybrid": 4.149, "that hybrid with spin–orbit coupling": 4.009}, "structure_before_relaxing_A": {"symbols": ["O", "O", "O", "O", "O", "O", "O", "O", "O", "O", "O", "O", "Ta", "Ta", "Ta", "Ta", "K", "Na", "K", "Na"], "cell": [[5.524, 0.0, 0.0], [0.0, 5.524, 0.0], [0.0, 0.0, 7.909714]], "positions": [[1.2429, 1.5191, -0.197741], [4.0049, 1.2429, 0.197741], [1.5191, 4.2811, -0.197741], [4.2811, 4.0049, 0.197741], [0.276203, 0.0, 1.977429], [2.485797, 2.762, 1.977429], [1.5191, 1.2429, 4.152598], [4.2811, 1.5191, 3.757116], [1.2429, 4.0049, 4.152598], [4.0049, 4.2811, 3.757116], [-0.276203, 0.0, 5.932286], [3.038203, 2.762, 5.932286], [0.0, 0.0, 0.0], [2.762, 2.762, 0.0], [0.0, 0.0, 3.954857], [2.762, 2.762, 3.954857], [2.762, 0.0, 1.977429], [0.0, 2.762, 1.977429], [2.762, 0.0, 5.932286], [0.0, 2.762, 5.932286]]}, "structure_after_relaxing_A": {"symbols": ["O", "O", "O", "O", "O", "O", "O", "O", "O", "O", "O", "O", "Ta", "Ta", "Ta", "Ta", "K", "Na", "K", "Na"], "cell": [[5.524, 0.0, 0.0], [0.0, 5.524, 0.0], [0.0, -4e-05, 7.978553]], "positions": [[1.226007, 1.535953, 7.9787], [4.015701, 1.253702, -0.0001], [1.508299, 4.270257, 7.978653], [4.297993, 3.988006, -0.000147], [-0.000165, -1e-05, 1.994638], [2.762197, 2.76199, 1.994638], [1.508299, 1.253682, 3.989176], [4.297993, 1.535973, 3.989424], [1.226007, 3.987986, 3.989129], [4.015701, 4.270278, 3.989376], [5.524165, -3e-05, 5.983914], [2.761803, 2.76197, 5.983914], [0.0, 0.0, -0.0], [2.762, 2.762, -0.0], [0.0, -2e-05, 3.989276], [2.762, 2.76198, 3.989276], [2.761964, -1e-05, 1.994638], [-5e-05, 2.76199, 1.994638], [2.762036, -3e-05, 5.983914], [5e-05, 2.76197, 5.983914]]}}, {"material": "LaGa₀.₅Sc₀.₅O₃", "is_an_ordered_model_of_an_alloy": true, "strains_along_the_cell_vectors_in_the_plane_percent": [-1.73, -1.73], "principal_strains_in_the_plane_percent": [-1.73, -1.73], "strain_along_the_growth_percent": 1.63, "mean_bonds_A": {"Ga–O": 1.982, "Sc–O": 2.071}, "mean_B_O_B_angles_degrees": {"in the plane": 153.6, "across the plane": 155.1}, "electronic_permittivity_r2scan": 4.63, "share_of_exact_exchange": 0.216, "orbitals_of_the_edges_r2scan": {"valence": {"O 2p": 0.953, "Ga 3d": 0.009, "La 5p": 0.021, "La 5d": 0.012}, "conduction": {"O 2s": 0.009, "O 2p": 0.023, "Sc 3d": 0.285, "La 5d": 0.18, "La 4f": 0.498}}, "gap_eV": {"r²SCAN": 4.88, "HSE06": 6.302, "dielectric-dependent hybrid": 6.707, "that hybrid with spin–orbit coupling": 6.711}, "structure_before_relaxing_A": {"symbols": ["O", "O", "O", "O", "O", "O", "O", "O", "O", "O", "O", "O", "Ga", "Sc", "Sc", "Ga", "La", "La", "La", "La"], "cell": [[5.524, 0.0, 0.0], [0.0, 5.524, 0.0], [0.0, 0.0, 8.032458]], "positions": [[1.2429, 1.5191, -0.200819], [4.0049, 1.2429, 0.200819], [1.5191, 4.2811, -0.200819], [4.2811, 4.0049, 0.200819], [0.27619, 0.0, 2.008114], [2.48581, 2.762, 2.008114], [1.2429, 1.5191, 4.217048], [4.0049, 1.2429, 3.81541], [1.5191, 4.2811, 4.217048], [4.2811, 4.0049, 3.81541], [-0.27619, 0.0, 6.024343], [3.03819, 2.762, 6.024343], [0.0, 0.0, 0.0], [2.762, 2.762, 0.0], [0.0, 0.0, 4.016229], [2.762, 2.762, 4.016229], [2.762, 0.0, 2.008114], [0.0, 2.762, 2.008114], [2.762, 0.0, 6.024343], [0.0, 2.762, 6.024343]]}, "structure_after_relaxing_A": {"symbols": ["O", "O", "O", "O", "O", "O", "O", "O", "O", "O", "O", "O", "Ga", "Sc", "Sc", "Ga", "La", "La", "La", "La"], "cell": [[5.524, 0.0, 0.0], [0.0, 5.524, 0.0], [0.052144, 0.0, 8.078818]], "positions": [[1.181517, 1.560957, 7.733944], [3.978687, 1.138809, 0.351303], [1.597457, 4.385191, 7.727514], [4.394627, 3.963043, 0.344874], [0.450951, 0.084477, 1.984826], [2.337121, 2.846477, 2.054583], [1.24276, 1.623191, 4.390712], [3.917445, 1.201043, 3.694535], [1.658699, 4.322957, 4.384283], [4.333385, 3.900809, 3.688106], [5.125193, -0.084477, 6.093992], [3.239023, 2.677523, 6.024235], [-0.0, -0.0, -0.0], [2.762, 2.762, 0.0], [0.026072, -0.0, 4.039409], [2.788072, 2.762, 4.039409], [2.822509, -0.169903, 2.030172], [-0.034437, 2.592097, 2.009237], [2.753635, 0.169903, 6.048646], [0.086581, 2.931903, 6.069581]]}}], "superlattice": {"thicknesses_A": {"K₀.₅Na₀.₅TaO₃": 21.9, "LaGa₀.₅Sc₀.₅O₃": 26.3}, "atoms_held": [1, 3, 6, 8, 11, 14, 17, 20, 23, 26, 29, 31, 34, 36, 39, 42, 45, 48, 51, 53, 56, 59, 63, 66, 70, 73, 76, 79, 82, 85, 89, 92, 95, 98, 102, 105, 108, 111, 115, 118], "structure_before_relaxing_A": {"symbols": ["O", "O", "O", "O", "O", "O", "O", "O", "O", "O", "O", "O", "O", "O", "O", "O", "O", "O", "O", "O", "O", "O", "O", "O", "O", "O", "O", "O", "O", "O", "O", "O", "O", "Ta", "Ta", "Ta", "Ta", "Ta", "Ta", "Ta", "Ta", "Ta", "Ta", "Ta", "K", "K", "K", "Na", "Na", "Na", "K", "K", "Na", "Na", "Na", "O", "O", "O", "O", "O", "O", "O", "O", "O", "O", "O", "O", "O", "O", "O", "O", "O", "O", "O", "O", "O", "O", "O", "O", "O", "O", "O", "O", "O", "O", "O", "O", "O", "O", "O", "O", "O", "O", "O", "Ga", "Ga", "Ga", "Sc", "Sc", "Sc", "Sc", "Sc", "Sc", "Sc", "Ga", "Ga", "Ga", "La", "La", "La", "La", "La", "La", "La", "La", "La", "La", "La", "La", "La"], "cell": [[5.524, 0.0, 0.0], [0.0, 5.524, 0.0], [0.169468, -0.00011, 48.197179]], "positions": [[1.226007, 1.535993, 0.000147], [1.226007, 1.535953, 7.9787], [1.226007, 1.535913, 15.957253], [4.015701, 1.253662, 7.978453], [4.015701, 1.253622, 15.957006], [1.508299, 4.270297, 0.0001], [1.508299, 4.270257, 7.978653], [1.508299, 4.270217, 15.957206], [4.297993, 3.987966, 7.978406], [4.297993, 3.987926, 15.956959], [5.523835, 5.52399, 1.994638], [5.523835, 5.52395, 9.973191], [5.523835, 5.52391, 17.951744], [2.762197, 2.76199, 1.994638], [2.762197, 2.76195, 9.973191], [2.762197, 2.76191, 17.951744], [1.508299, 1.253682, 3.989176], [1.508299, 1.253642, 11.967729], [1.508299, 1.253602, 19.946282], [4.297993, 1.535973, 3.989424], [4.297993, 1.535933, 11.967977], [4.297993, 1.535893, 19.94653], [1.226007, 3.987986, 3.989129], [1.226007, 3.987946, 11.967682], [1.226007, 3.987906, 19.946235], [4.015701, 4.270278, 3.989376], [4.015701, 4.270238, 11.967929], [4.015701, 4.270198, 19.946482], [5.524165, 5.52397, 5.983914], [5.524165, 5.52393, 13.962467], [2.761803, 2.76197, 5.983914], [2.761803, 2.76193, 13.962467], [2.761803, 2.76189, 21.94102], [0.0, 0.0, 0.0], [5.524, 5.52396, 7.978553], [5.524, 5.52392, 15.957106], [2.762, 2.76196, 7.978553], [2.762, 2.76192, 15.957106], [5.524, 5.52398, 3.989276], [5.524, 5.52394, 11.967829], [5.524, 5.5239, 19.946382], [2.762, 2.76198, 3.989276], [2.762, 2.76194, 11.967829], [2.762, 2.7619, 19.946382], [2.761964, 5.52399, 1.994638], [2.761964, 5.52395, 9.973191], [2.761964, 5.52391, 17.951744], [5.52395, 2.76199, 1.994638], [5.52395, 2.76195, 9.973191], [5.52395, 2.76191, 17.951744], [2.762036, 5.52397, 5.983914], [2.762036, 5.52393, 13.962467], [5.52405, 2.76197, 5.983914], [5.52405, 2.76193, 13.962467], [5.52405, 2.76189, 21.94102], [1.142409, 1.560847, 23.615851], [1.194553, 1.560847, 31.694669], [1.246697, 1.560847, 39.773487], [3.991723, 1.138699, 24.312028], [4.043867, 1.138699, 32.390846], [4.096011, 1.138699, 40.469664], [3.978687, 1.138809, 0.351303], [1.558349, 4.385081, 23.609421], [1.610493, 4.385081, 31.688239], [1.662637, 4.385081, 39.767057], [4.407663, 3.962933, 24.305599], [4.459807, 3.962933, 32.384417], [4.511951, 3.962933, 40.463235], [4.394627, 3.963043, 0.344874], [0.463987, 0.084367, 25.945551], [0.516131, 0.084367, 34.024369], [0.568275, 0.084367, 42.103187], [2.350157, 2.846367, 26.015308], [2.402301, 2.846367, 34.094126], [2.454445, 2.846367, 42.172944], [1.255796, 1.623081, 28.351437], [1.30794, 1.623081, 36.430255], [1.360084, 1.623081, 44.509073], [3.930481, 1.200933, 27.65526], [3.982625, 1.200933, 35.734078], [4.034769, 1.200933, 43.812896], [1.671735, 4.322847, 28.345008], [1.723879, 4.322847, 36.423826], [1.776023, 4.322847, 44.502644], [4.346421, 3.900699, 27.648831], [4.398565, 3.900699, 35.727649], [4.450709, 3.900699, 43.806467], [5.086085, 5.439413, 21.975899], [5.138229, 5.439413, 30.054717], [5.190373, 5.439413, 38.133535], [5.242517, 5.439413, 46.212353], [3.252059, 2.677413, 29.98496], [3.304203, 2.677413, 38.063778], [3.356347, 2.677413, 46.142596], [5.537036, 5.52389, 23.960725], [5.58918, 5.52389, 32.039543], [5.641324, 5.52389, 40.118361], [2.775036, 2.76189, 23.960725], [2.82718, 2.76189, 32.039543], [2.879324, 2.76189, 40.118361], [2.762, 2.762, 0.0], [5.563108, 5.52389, 28.000134], [5.615252, 5.52389, 36.078952], [5.667396, 5.52389, 44.15777], [2.801108, 2.76189, 28.000134], [2.853252, 2.76189, 36.078952], [2.905396, 2.76189, 44.15777], [2.835545, 5.353987, 25.990897], [2.887689, 5.353987, 34.069715], [2.939833, 5.353987, 42.148533], [5.502599, 2.591987, 25.969962], [5.554743, 2.591987, 34.04878], [5.606887, 2.591987, 42.127598], [2.714527, 0.169793, 21.930553], [2.766671, 0.169793, 30.009371], [2.818815, 0.169793, 38.088189], [2.870959, 0.169793, 46.167007], [5.623617, 2.931793, 30.030306], [0.151761, 2.931793, 38.109124], [0.203905, 2.931793, 46.187942]]}, "structure_after_relaxing_A": {"symbols": ["O", "O", "O", "O", "O", "O", "O", "O", "O", "O", "O", "O", "O", "O", "O", "O", "O", "O", "O", "O", "O", "O", "O", "O", "O", "O", "O", "O", "O", "O", "O", "O", "O", "Ta", "Ta", "Ta", "Ta", "Ta", "Ta", "Ta", "Ta", "Ta", "Ta", "Ta", "K", "K", "K", "Na", "Na", "Na", "K", "K", "Na", "Na", "Na", "O", "O", "O", "O", "O", "O", "O", "O", "O", "O", "O", "O", "O", "O", "O", "O", "O", "O", "O", "O", "O", "O", "O", "O", "O", "O", "O", "O", "O", "O", "O", "O", "O", "O", "O", "O", "O", "O", "O", "Ga", "Ga", "Ga", "Sc", "Sc", "Sc", "Sc", "Sc", "Sc", "Sc", "Ga", "Ga", "Ga", "La", "La", "La", "La", "La", "La", "La", "La", "La", "La", "La", "La", "La"], "cell": [[5.524, 0.0, 0.0], [0.0, 5.524, 0.0], [0.169468, -0.00011, 48.197179]], "positions": [[1.179039, 1.4872, -0.421657], [1.226007, 1.535953, 7.9787], [1.232335, 1.522942, 15.941264], [4.015701, 1.253662, 7.978453], [4.035725, 1.279739, 15.998335], [1.556824, 4.36483, -0.425954], [1.508299, 4.270257, 7.978653], [1.495344, 4.261554, 15.90315], [4.297993, 3.987966, 7.978406], [4.273902, 4.004571, 15.984004], [5.660478, 5.60328, 1.986048], [5.523835, 5.52395, 9.973191], [5.608335, 5.440218, 17.9535], [2.534213, 2.760535, 2.060901], [2.762197, 2.76195, 9.973191], [2.618371, 2.789718, 17.950802], [1.484914, 1.258404, 4.085576], [1.508299, 1.253642, 11.967729], [1.633502, 1.169414, 20.124151], [4.269893, 1.521961, 3.937466], [4.297993, 1.535933, 11.967977], [4.403569, 1.635531, 19.714887], [1.210704, 4.012729, 4.080596], [1.226007, 3.987946, 11.967682], [1.224904, 3.985313, 20.138092], [4.032475, 4.259972, 3.922482], [4.015701, 4.270238, 11.967929], [3.906972, 4.413323, 19.911964], [5.474077, 5.541408, 5.993232], [5.524165, 5.52393, 13.962467], [2.797315, 2.772586, 6.003135], [2.761803, 2.76193, 13.962467], [3.088479, 2.692679, 21.860681], [-0.030322, -0.017336, 0.068925], [5.524, 5.52396, 7.978553], [5.528961, 5.524374, 15.960509], [2.762, 2.76196, 7.978553], [2.752835, 2.769315, 15.95087], [5.524603, 5.53485, 4.040872], [5.524, 5.52394, 11.967829], [5.518478, 5.566881, 19.967163], [2.739542, 2.766241, 3.963805], [2.762, 2.76194, 11.967829], [2.802905, 2.800652, 19.946045], [2.766755, 5.517683, 2.004337], [2.761964, 5.52395, 9.973191], [2.762169, 5.554658, 17.917576], [5.530766, 2.772576, 2.134934], [5.52395, 2.76195, 9.973191], [5.568739, 2.81555, 17.869686], [2.761514, 5.51763, 5.992185], [2.762036, 5.52393, 13.962467], [5.50686, 2.755966, 6.010151], [5.52405, 2.76193, 13.962467], [5.531314, 2.880808, 22.17934], [1.194438, 1.515607, 23.694416], [1.194553, 1.560847, 31.694669], [1.249513, 1.55817, 39.762893], [3.986809, 1.117628, 24.22901], [4.043867, 1.138699, 32.390846], [4.098463, 1.133599, 40.450149], [3.941672, 1.073173, -0.03925], [1.600081, 4.408125, 23.718629], [1.610493, 4.385081, 31.688239], [1.666474, 4.381036, 39.765449], [4.376877, 4.014437, 24.258703], [4.459807, 3.962933, 32.384417], [4.514111, 3.957861, 40.44846], [4.520213, 3.837292, 0.145791], [0.435548, 0.08507, 25.963369], [0.516131, 0.084367, 34.024369], [0.566776, 0.080435, 42.064743], [2.371487, 2.839709, 26.017699], [2.402301, 2.846367, 34.094126], [2.467804, 2.821646, 42.1471], [1.260398, 1.629068, 28.35101], [1.30794, 1.623081, 36.430255], [1.362777, 1.599024, 44.455007], [3.930374, 1.201575, 27.660868], [3.982625, 1.200933, 35.734078], [4.040542, 1.18368, 43.811209], [1.685659, 4.333382, 28.334951], [1.723879, 4.322847, 36.423826], [1.777037, 4.311139, 44.41024], [4.36241, 3.893117, 27.639494], [4.398565, 3.900699, 35.727649], [4.45862, 3.886697, 43.771024], [5.249069, 5.55725, 21.880836], [5.139252, 5.438641, 30.056699], [5.190373, 5.439413, 38.133535], [5.310375, 5.38689, 46.161985], [3.254903, 2.683008, 29.987003], [3.304203, 2.677413, 38.063778], [3.322035, 2.712083, 46.086023], [5.574991, 5.524653, 23.990548], [5.58918, 5.52389, 32.039543], [5.641622, 5.520313, 40.096908], [2.751991, 2.745953, 23.967109], [2.82718, 2.76189, 32.039543], [2.884199, 2.756309, 40.102562], [2.779628, 2.777977, 0.028456], [5.561691, 5.532018, 28.000964], [5.615252, 5.52389, 36.078952], [5.682191, 5.498767, 44.095143], [2.810716, 2.764423, 27.999035], [2.853252, 2.76189, 36.078952], [2.904481, 2.756321, 44.123878], [2.830545, 5.358257, 25.998017], [2.887689, 5.353987, 34.069715], [2.941777, 5.345682, 42.118129], [5.509981, 2.612521, 25.918588], [5.554743, 2.591987, 34.04878], [5.618948, 2.583543, 42.097997], [2.775806, 0.080821, 22.152854], [2.766794, 0.17307, 30.007609], [2.818815, 0.169793, 38.088189], [2.889128, 0.17385, 46.075809], [5.626605, 2.934234, 30.019672], [0.151761, 2.931793, 38.109124], [0.175167, 2.886538, 46.127623]]}}, "run_times": ["r²SCAN relaxation of a strained layer in the DFT code, 4 runs (20 atoms): 28 to 56 s each on 16 vCPUs (AMD EPYC, Intel Xeon).", "r²SCAN bands and permittivity of a strained layer in the DFT code, 2 runs (20 atoms): 68 to 89 s each on 16 vCPUs (AMD EPYC).", "r²SCAN, HSE06, dielectric-dependent hybrid and spin–orbit levels of a strained layer in the DFT code, 2 runs (20 atoms): 134 to 135 s each on 16 vCPUs (AMD EPYC, Intel Xeon).", "r²SCAN relaxation of the superlattice (120 atoms): 230 s on 16 vCPUs (AMD EPYC)."]}